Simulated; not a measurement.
{"formula": "Li2MgSnS4", "space_group": "I-4", "property": "band gap", "method": {"name": "HSE06, without phonons or spin–orbit coupling, but for the values that name the coupling", "program": "dft", "known_error": "In our tests on 150 semiconductors to which it gave 1 to 4 eV, HSE06 missed the measured gap by 0.3 eV on average, and was up to about 1 eV too narrow in ionic ones."}, "notes": ["The change that spin–orbit coupling makes to the gap is from HSE06 made self-consistent with it."], "structure": {"cell": {"a": 5.679, "c": 11.053}, "sites": [["Li", "2a", 0, 0, 0], ["Li", "2c", 0, 0.5, 0.25], ["Mg", "2b", 0, 0, 0.5], ["Sn", "2d", 0, 0.5, 0.75], ["S", "8g", 0.2439, 0.2535, 0.8751]], "relaxed_in": "r²SCAN", "starting_structure": "a calculated one, made by putting other elements into a structure from the Materials Project or the Crystallography Open Database and relaxing it with the learned potential PET-OMat"}, "values": {"band_gap_eV": 3.62, "gap_type": "direct", "valence_top_at": "Γ", "conduction_bottom_at": "Γ", "least_direct_gap_eV": 3.62, "band_gap_with_spin_orbit_eV": 3.6, "least_direct_gap_with_spin_orbit_eV": 3.6}, "ground_state": {"method": "r²SCAN", "program": "dft", "energy_above_hull_meV_per_atom": 0, "band_gap_eV": 3.01, "band_gap_with_spin_orbit_eV": 2.99, "magnetic_order": "none"}, "run_times": {"this_property": ["HSE06 single point with band energies (8 atoms, 32 k-points, bands at 3 k-points): 6 s on 16 vCPUs (Intel Xeon 6975P-C).", "HSE06 single point (8 atoms, 3×3×3 k-mesh): 8 s on 16 vCPUs (AMD EPYC).", "HSE06+SOC single point (8 atoms, 3×3×3 k-mesh): 16 s on 16 vCPUs (AMD EPYC).", "Together these used 8.0 vCPU-minutes."]}}